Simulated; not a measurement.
{"material": "amorphous Zn₁₉Te₈₁ oxide", "nominal_atomic_percent": {"O": 64.41, "Te": 28.83, "Zn": 6.76}, "how_its_cells_were_made": "The learned potential PET-MAD-S 1.6 cooled 6 melts of about 101 atoms (starting temperature 2500 to 3000 K) at 55 to 67 K/ps, with its pressure corrected to DFT's, to 45% of their starting temperature, and then to 300 K in a few ps. VASP, in r²SCAN+rVV10 without spin, then relaxed each glass's atoms and volume at 0 K. Springs kept the hot anions from pairing. So fast a quench leaves more disorder than a real glass has, and the composition may really crystallise or unmix.", "cells": 6, "density": {"method": "The volume that VASP's r²SCAN+rVV10 gave after the learned potential's quench.", "known_error": "It was 4% from the measured density (root mean square) in 45 oxide glasses and dense films.", "g_per_cm3": 5.54}, "thermal_conductivity": {"method": "Calculated by the harmonic theory of Allen and Feldman, in r²SCAN+rVV10 without spin, by our plane-wave PAW DFT code. That relaxed each cell's atoms again at its volume, to 0.003 eV/Å, and found its force constants by perturbation theory, at 500 eV and Γ. They were interpolated to 4×4×4 wavevectors, with the long-ranged forces of the Born charges. A mode's diffusivity sums its couplings to the others by the heat flux, and we gave that sum's delta function a Gaussian's standard deviation of 0.86 to 0.88 meV, which is four spacings of the lower half of the modes. The modes have Bose–Einstein statistics, and the structure is frozen at every temperature. Anharmonicity, the long free paths of sound waves, any electrons' heat and a film's interfaces are left out.", "known_error": "It usually reads low, and it failed its check on films. For about 55 bulk oxide glasses at room temperature, it gave a median 0.8 of the measured value, and 0.65 to 1.1 for eight in ten. About a quarter of those were measured as diffusivities, which we multiplied by our own heat capacities. For 19 oxide and nitride films the median was 0.8 too, but that range was 0.5 to 1.6, and it predicted the changes between one laboratory's films no better than assuming none. In–Zn and In–Ga–Zn oxides read 0.45 to 0.75, and no oxide of Hf or Zr could be checked. Other temperatures are nearly unchecked, and the cold values can be much lower still, as Si₃N₄'s was at 100 K.", "numerical_tests": "In tests on three to fourteen oxide cells each, other k-points, a higher cutoff or HSE06 moved the value at 300 K by under 2%. Twice the atoms moved Al₂O₃'s by 2%, and SiO₂'s by −1 ± 8%. VASP's force constants, with our own sum, agreed within 3% in two cells.", "cautions": ["Some of these results are doubtful; see the notes after them."], "at_300_k_w_per_m_k": 0.51, "its_standard_error_over_the_cells": 0.01, "by_cell_at_300_k_w_per_m_k": {"1": 0.554, "2": 0.522, "3": 0.492, "4": 0.518, "5": 0.473, "6": 0.504}, "thermal_diffusivity_at_300_k_mm2_per_s": 0.241, "by_temperature_w_per_m_k": {"100 K": 0.305, "150 K": 0.385, "200 K": 0.441, "250 K": 0.481, "300 K": 0.51, "400 K": 0.547, "500 K": 0.568, "600 K": 0.581}, "notes_on_the_results": {"cautions": ["In cell 5, some interpolated modes away from Γ are imaginary, and are left out.", "Cell 2: It had an imaginary mode of 4.9 cm⁻¹ at Γ, and was pushed along that and relaxed again."]}}, "minimum_thermal_conductivity": {"method": "Cahill and Pohl's formula, for comparison, with the speeds of sound from Voigt's averages of VASP's r²SCAN+rVV10 elastic constants. For those a learned potential proposed how the ions follow a strain.", "known_error": "For about 75 oxides and nitrides, the value at 300 K was a median 1.0 times the measured one, and 0.7 to 1.6 for eight in ten. Such cells' Young's moduli average about a fifth under the measured ones, so the speeds are probably a tenth low.", "longitudinal_and_transverse_speeds_km_per_s": [3.3, 1.84], "at_300_k_w_per_m_k": 0.6, "at_high_temperature_w_per_m_k": 0.63}, "thermodynamics": {"method": "Our harmonic sums over the same r²SCAN+rVV10 modes of our DFT code, at constant volume.", "known_error": "They weren't checked against measurements. They leave out anharmonicity, expansion, the glass transition and the configurational entropy.", "heat_capacity_j_per_g_k": {"100 K": 0.193, "150 K": 0.264, "200 K": 0.316, "250 K": 0.354, "300 K": 0.382, "400 K": 0.418, "500 K": 0.439, "600 K": 0.451}, "vibrational_entropy_at_300_k_j_per_k_and_mole_of_atoms": 24.5, "zero_point_energy_mev_per_atom": 60.5}, "vibrations": {"method": "Our sums over the same harmonic r²SCAN+rVV10 modes and Allen–Feldman diffusivities of our DFT code, with the cells pooled. A participation ratio is 1 where all atoms share a mode's energy equally.", "known_error": "They weren't checked against measurements. In four cells of various glasses, VASP's wavenumbers agreed within about 5 cm⁻¹ (root mean square). So small a cell describes the lowest band poorly, and overstates a localised mode's participation ratio.", "columns": ["per cent of the modes", "their mean diffusivity in mm²/s", "per cent of the conductivity at 300 K", "their mean participation ratio at Γ", "per cent of the infrared intensity at Γ, by the Born charges of every cell"], "by_wavenumber_per_cm": {"0 to 50": [5.1, 0.498, 13.3, 0.29, 0.7], "50 to 100": [11.8, 0.32, 19.7, 0.32, 2.0], "100 to 150": [10.8, 0.254, 14.0, 0.38, 3.6], "150 to 200": [10.6, 0.223, 11.8, 0.4, 5.7], "200 to 250": [8.9, 0.209, 8.9, 0.36, 6.9], "250 to 300": [7.9, 0.198, 7.1, 0.33, 8.1], "300 to 350": [6.4, 0.194, 5.4, 0.29, 8.8], "350 to 400": [5.2, 0.199, 4.2, 0.22, 7.5], "400 to 450": [5.3, 0.173, 3.5, 0.18, 7.4], "450 to 500": [4.2, 0.127, 1.9, 0.13, 4.8], "500 to 550": [2.5, 0.094, 0.8, 0.08, 6.1], "550 to 600": [3.4, 0.177, 1.7, 0.12, 10.4], "600 to 650": [4.4, 0.223, 2.5, 0.18, 12.3], "650 to 700": [4.1, 0.25, 2.4, 0.21, 7.1], "700 to 750": [4.3, 0.199, 1.8, 0.17, 5.1], "750 to 800": [3.9, 0.135, 1.0, 0.11, 2.9], "800 to 850": [1.1, 0.045, 0.1, 0.04, 0.6], "850 to 900": [0.1, 0.006, 0.0, 0.01, 0.1]}}, "dielectric_response": {"method": "Perturbation theory in r²SCAN+rVV10 by our DFT code, on a shifted 2×2×2 mesh, with the ions' part from the harmonic modes at Γ. One soft mode can dominate that part in a cell, so these are medians over every cell.", "known_error": "These weren't themselves checked against measurements. In 356 oxide cells both constants were a median 2% above those of a method in VASP, whose static constant erred by about 25% against measured oxides. That one was 1.6 to 1.8 times too high for five of nine films with much La or Zr, and only 0.4 to 0.6 of the four highest measured constants, those of Nb₂O₅, SrTa₂O₆, LaLuO₃ and a bismuth borate.", "electronic_dielectric_constant": 4.43, "static_dielectric_constant": 24.2, "mean_born_charges_e": {"O": -2.12, "Te": 4.19, "Zn": 2.35}}, "run_times": ["r²SCAN+rVV10 relaxation, perturbation theory with a field and Allen–Feldman sums in our DFT code, 6 runs (99 to 101 atoms): 536 to 1,633 s each on 16 vCPUs (AMD EPYC)."]}